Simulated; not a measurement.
{"title": "Selective deposition: HfCl₄ [hafnium tetrachloride] on a layer of the inhibitor C₆H₆ [benzene] on bare W(110)", "layer": {"each_molecule_binds_by": "C₆H₆ → C₆H₅* + ½ H₂", "molecules_in_the_full_cell": 4, "molecules_per_nm2": 2.7, "note": "The layer is taken as given here, whether or not it would form and last at a process's temperature."}, "notation": "A star marks what is bound to the surface, and an inhibitor's group is written as its formula in square brackets.", "series": [{"series": "Selective deposition: HfCl₄ [hafnium tetrachloride] on a layer of C₆H₆ [benzene] on each surface", "what_changes": "the surface"}, {"series": "Selective deposition: each precursor on a layer of C₆H₆ [benzene] on bare W(110)", "what_changes": "the precursor"}, {"series": "Selective deposition: HfCl₄ [hafnium tetrachloride] on a layer of each inhibitor on bare W(110)", "what_changes": "the inhibitor"}], "method": {"slab": "The slab was cut from the bulk crystal, with 4 atomic layers. The lowest 2 are held at the bulk's places. Its pattern was then repeated in a wider cell. Learned potentials proposed the layer's packing. For this record DFT relaxed all but the 42 held atoms of the slab's 128 (W₈₄C₂₄H₂₀), in a periodic cell of 12.94 by 12.94 Å at 118° (1.48 nm²) that is 27.5 Å high. Those atoms and that height are the full layer's.", "dft": "Plane-wave PAW DFT, with a cutoff of 510 eV (around which the plane waves fade out), a 2×2 mesh of k-points shifted from Γ by 0.5 and 0.5 of a step, Gaussian smearing of 0.2 eV and a dipole correction. Each gas is one molecule in a box, at the same cutoff. Structures were converged on r²SCAN+rVV10's own forces, to 0.05 eV/Å, or at worst 0.1, unless a doubt says otherwise, by our optimiser, in which a learned potential only chooses the next point. Each energy is then a single point with a search for lower electronic states, magnetic ones included. The values in optB88-vdW and rev-vdW-DF2 are such single points on r²SCAN+rVV10's structures, and not those methods' own minima or saddles.", "search": "The structures were proposed by the potential PET-MAD (PET-MAD-S 1.6, learned from r²SCAN without spin), with D3(BJ) added. For binding, the whole precursor was dropped on the layer from up to 32 starts, and the lowest were briefly annealed with the layer. A reaction's own start counts as bound too, unless the potential's way in to it has a hump that would hinder it. A lower start behind such a hump is noted, or listed as a reaction if it binds by over 1.8 eV. Each search's energies count from the lowest, in DFT, of a few forms of the layer alone, among them any lower one that it had itself made. These reactions were searched, unless a note says otherwise: the sort that is fastest on the clean face and up to two others, at the roomiest places that the layer leaves, and the likeliest of a few sorts of attack on the inhibitor. For each, the precursor was lowered into the layer from up to 32 starts, held with its bonds half made, and annealed. The lowest structures were climbed to saddles, or scanned along those bonds. Where the top was low, the precursor was also drawn back out by stages, to look for a higher point on its way in. DFT then converged the best path's top and its products, but didn't follow the path between them. A saddle has a negative curvature in DFT along the reacting bonds, and may have soft unstable motions besides. Where none was reached, the top is a structure that springs held, without the springs' energy, which can lie above or below the true saddle. Where the way in has a top too, the values are for the one whose free energy at 500 K is estimated to be higher, and each rate takes whichever is higher by its own method and temperature. A second learned potential also annealed some of the best structures, and its structure is used where DFT found that clearly lower. A lower pose or path, or another reaction altogether, may exist.", "warnings": "The optimiser's points go through the program's interface for dynamics, which can warn of a trajectory's energy whenever the search jumps to an unrelated structure. A real change of electronic state at a given structure shows against its single point, and is then listed as a doubt.", "states": "All of these are r²SCAN+rVV10's, unless a key names another method. An atom's number is its place in the cell, and a bonded neighbour is any atom within about 1.3 times the sum of the covalent radii, which at a saddle can be a mere contact. Energies count from the surface before the step, with any arriving gas far away. The dipole is the whole cell's, and is positive where its positive end is on top. The room above a site is the mean distance to the inhibitors' nearest heavy atom from points 1.5, 3 and 4.5 Å above it, each counted up to 6 Å. Positions are those of the precursor and the atoms that hold it, with the vacuum along +z.", "rates": "Rates are by transition-state theory, from each named method's energies on r²SCAN+rVV10's structures, with a value for each temperature. The spread is the range of the methods' logarithms. rev-vdW-DF2 and optB88-vdW are close kin, so their agreement shows little. Gases are ideal, with their translation, rigid rotation, symmetry number and spin. Vibrations from the clean face are r²SCAN+rVV10's harmonic ones for the same sort of state without the inhibitor, so they leave out any entropy that crowding takes. Estimated vibrations come from a rule of ours, which turns a gas's rigid motions into soft vibrations and is fitted to calculated ones, so their prefactors are only typical ones. On 919 calculated states, most of them outside that fit, it misses the free energy's thermal part by 12% on average (about 13-fold in a rate at 280 °C), and by far more with bulky ligands, so it's shifted to match a like calculated state where there is one. Every site is taken to cover 0.2 nm², to match the calculated one, to ignore its neighbours and to trap each molecule that strikes it while it's empty. Desorption follows from that by detailed balance. “At once” marks a constant over kT/h, about 10¹³ s⁻¹, where this theory fails and no spread is given. A reaction's rate is how fast an unreacted site is converted for good, if that were its only reaction. A product can fall back until its by-product leaves, or until a further step uses it up, which is assumed to take a second. Only the time that a site spends unreacted is counted, so a rate can exceed that step's. The rate includes the wait for a molecule, so it can't exceed the collisions, and methods that all reach that limit may still differ on the barrier. Tunnelling, other conformers and a weakly bound molecule's free gliding are left out, so the spread isn't the whole error. These are single steps on an ideal face, and not rates of growth."}, "known_errors": ["This method's transition states missed our check against measurements: r²SCAN+rVV10 put 18 of 19, mostly of small molecules on silicon and metals, lower against the gas than experiments do, and was off by 0.38 eV on average (76% of their mean size, or 3.7 decades in a rate at 250 °C), and rev-vdW-DF2 by 0.30 eV (59%). A second check judged r²SCAN+rVV10's mean errors by pass marks that we fixed beforehand. Its measurements are mostly of small molecules, and its desorptions mostly of weakly bound ones, near 200 K. The 55 free-energy barriers to desorption from metals were 22% off, mostly too high, which passes, but is no better than guessing one value for all (rev-vdW-DF2 was 30% off, mostly too low, and misses). Without Au and Ag r²SCAN+rVV10's error is 32%, which would miss. The 31 on bare oxides and graphite were 18% off, which passes (rev-vdW-DF2 was 29% off, and misses). The 20 prefactors of desorption were 1.5 decades off, mostly too high, which only just passes, but is no better than guessing one value for all. The 16 free-energy barriers to a first reaction on metals were 26% off, mostly too low, which misses (rev-vdW-DF2 was 26% off, mostly too low, and misses). The 14 free-energy barriers to a layer's decomposition on metals were 51% off, mostly too high, which misses, and is no better than guessing one value for all (rev-vdW-DF2 was 50% off, and misses). The worst was four times too high, in a perfect layer that left its fragments no free site, and 3 more layers gave no value. The 10 chances that a precursor reacts at a collision were 4.2 decades off, too high in 8, which misses, and is no better than guessing one value for all (rev-vdW-DF2 was 4.0 decades off, too high in 8, and misses). About half of those references are our estimates from the dose that saturates a face, whereas the calculation is for its best site. The 12 chances that H₂ or CH₄ reacts at a collision with a metal were 1.6 decades off, too high in 12, which passes (rev-vdW-DF2 was 1.0 decades off, too high in 10, and passes). The 43 full layers' densities were 27% off, which misses. On metals the outcome was right for 42 of 43 molecules that react on heating, and 18 of 27 that leave whole, which misses. Another 5 of its slowest cases hadn't ended. No rate was checked for a precursor of Mo, Ru or Hf, on a native oxide, or for any precursor on a layer.", "The layer is one packing in a small periodic cell, on an ideal slab, and a missing molecule repeats in every cell. A real layer has a range of gaps, and boundaries and dirt, and can spread aside to make room. A co-reactant can also change it, as by hydrolysing a silane's remaining ligands. So these numbers don't say whether a real film grows. No barrier in a layer has been checked against a measurement.", "Forty cases on layers were searched again, from another seed and with twice the effort. In r²SCAN+rVV10, 76 bound states moved by 0.06 eV on average (5% of the binding), and three were lower by 0.2 to 0.9 eV. 126 reactions' tops moved by 0.15 eV (13% of their mean distance from the gas's level): 12 were lower by 0.2 to 1.3 eV, and 14 higher by 0.2 to 1.0. So the fastest rate at 250 °C moved over a hundredfold on 17 of 75 faces. Both searches share their potentials and their rules for sites, and can miss the same path.", "Outside the rates, energies are electronic ones, extrapolated to no smearing, with no zero-point, thermal or entropy terms and no spin–orbit coupling. They hold for this slab and coverage, and the slab's size wasn't varied for this case.", "These are calculated steps on ideal slabs, and no forecast of whether or where a film grows, even where the methods agree. A rule that we built on such steps called 22 of 50 published cases of selective deposition rightly (44%), where always saying “no selectivity” gets 25."], "on_the_full_layer": {"the_layer_alone": {"room_above_the_roomiest_site_Å": 2.8, "work_function_eV": 3.51, "dipole_e_Å": 1.27}, "binding": {"value": {"quantity": "adsorption energy of the whole precursor, which is negative where it binds", "eV": {"r²SCAN+rVV10": -0.67, "optB88-vdW": -0.68, "rev-vdW-DF2": -0.52}, "agreement": "The slab's 3 methods with dispersion agree on the sign, and span 0.16 eV, or 24% of r²SCAN+rVV10's value."}, "held_by": "bonding of its Hf to an inhibitor's C", "shortest_distances_Å": {"its Hf to an inhibitor's C": 2.65}, "height_of_its_Hf_above_the_undisturbed_layer's_highest_heavy_atom_Å": 2.5, "bader_charge_of_the_bound_molecule_e": -0.1}, "reactions": [{"sort": "scission of its Hf–Cl bond", "equation": "HfCl₄ → HfCl₃* + Cl*"}], "not_searched": ["No attack on the inhibitor was searched, since none of the usual sorts suits it and this precursor."], "rates": {"celsius": [150, 250, 350], "gas_pressure_Pa": 10, "log10_collisions_with_a_site_per_second": [4.2, 4.1, 4.1], "the_whole_molecule": {"vibrations": "estimated", "entropy_of_adsorption_J_per_mol_K_at_250_C_and_1_bar": -200, "desorption": {"log10_prefactor_per_second_at_250_C": 18.3, "arrhenius_activation_energy_eV_at_250_C": {"r²SCAN+rVV10": 0.61, "optB88-vdW": 0.62}, "log10_rate_constant_per_second": {"r²SCAN+rVV10": [11.0, 12.4, "at once"], "rev-vdW-DF2": [12.8, "at once", "at once"], "optB88-vdW": [10.9, 12.3, "at once"], "spread": [1.9, null, null]}}, "log10_share_of_sites_taken_if_it_did_not_react": {"r²SCAN+rVV10": [-6.8, -8.3, -9.3], "rev-vdW-DF2": [-8.6, -9.8, -10.5], "optB88-vdW": [-6.7, -8.2, -9.2], "spread": [1.9, 1.6, 1.3]}}, "reactions": [{"equation": "HfCl₄ → HfCl₃* + Cl*"}]}}, "on_the_layer_with_one_molecule_missing": {"the_layer_alone": {"room_above_the_roomiest_site_Å": 4.7, "work_function_eV": 3.68, "dipole_e_Å": 1.12}, "binding": {"value": {"quantity": "adsorption energy of the whole precursor, which is negative where it binds", "eV": {"r²SCAN+rVV10": -2.81, "optB88-vdW": -2.54, "rev-vdW-DF2": -2.45}, "agreement": "The slab's 3 methods with dispersion agree on the sign, and span 0.36 eV, or 13% of r²SCAN+rVV10's value."}, "held_by": "bonding of its Hf to the face's W and bonding of its Cl to the face's W", "shortest_distances_Å": {"its Cl to the face's W": 2.58, "its Hf to the face's W": 2.66}, "height_of_its_Hf_above_the_undisturbed_layer's_highest_heavy_atom_Å": 0.1, "bader_charge_of_the_bound_molecule_e": -0.69}, "reactions": [{"sort": "scission of its Hf–Cl bond", "equation": "HfCl₄ → HfCl₃* + Cl*"}], "not_searched": ["No further reaction was searched, since in the learned potential the precursor reacts freely with the face itself."], "rates": {"celsius": [150, 250, 350], "gas_pressure_Pa": 10, "log10_collisions_with_a_site_per_second": [4.2, 4.1, 4.1], "the_whole_molecule": {"vibrations": "estimated", "entropy_of_adsorption_J_per_mol_K_at_250_C_and_1_bar": -200, "desorption": {"log10_prefactor_per_second_at_250_C": 18.3, "arrhenius_activation_energy_eV_at_250_C": {"r²SCAN+rVV10": 2.75, "rev-vdW-DF2": 2.39, "optB88-vdW": 2.48}, "log10_rate_constant_per_second": {"r²SCAN+rVV10": [-14.5, -8.2, -3.9], "rev-vdW-DF2": [-10.1, -4.7, -1.0], "optB88-vdW": [-11.2, -5.5, -1.7], "spread": [4.4, 3.5, 2.9]}}, "log10_share_of_sites_taken_if_it_did_not_react": {"r²SCAN+rVV10": [0.0, 0.0, 0.0], "rev-vdW-DF2": [0.0, 0.0, 0.0], "optB88-vdW": [0.0, 0.0, 0.0], "spread": [0.0, 0.0, 0.0]}}, "reactions": [{"equation": "HfCl₄ → HfCl₃* + Cl*"}]}}, "run_times": ["annealing of the layer with the learned potential PET-MAD and D3(BJ), 2 runs (117 to 128 atoms): 222 to 245 s each on 16 vCPUs (Intel Xeon).", "search for the precursor's poses on the layer with the learned potential PET-MAD and D3(BJ), 2 runs (122 to 133 atoms): 376 to 429 s each on 16 vCPUs (Intel Xeon).", "search for the precursor's reaction in the layer with the learned potential PET-MAD and D3(BJ), 2 runs (122 to 133 atoms): 1,513 to 2,643 s each on 16 vCPUs (AMD EPYC, Intel Xeon).", "r²SCAN+rVV10 relaxation of a molecule in the DFT code, with the learned potential PET-MAD choosing the steps (5 atoms): 25 s on 8 vCPUs (AMD EPYC).", "r²SCAN+rVV10 single point of a molecule in the DFT code, with a search for lower electronic states (5 atoms): 30 s on 8 vCPUs (AMD EPYC).", "r²SCAN+rVV10 relaxation, with the learned potential PET-MAD choosing the steps, 11 runs (117 to 133 atoms): 47 to 816 s each on 16 vCPUs (AMD EPYC, Intel Xeon).", "anneals by molecular dynamics, and relaxations with a learned potential, and not DFT, 6 runs (122 to 133 atoms): 145 to 243 s each on one shared H100.", "r²SCAN+rVV10 single point, with a search for lower electronic states, 9 runs (117 to 133 atoms): 697 to 3,352 s each on 16 vCPUs (AMD EPYC, Intel Xeon).", "r²SCAN+rVV10 search for a saddle in the DFT code, with the learned potential PET-MAD choosing the steps, 3 runs (122 to 133 atoms): 920 to 2,424 s each on 16 vCPUs (AMD EPYC, Intel Xeon).", "r²SCAN+rVV10 held relaxation, with the learned potential PET-MAD choosing the steps (133 atoms): 630 s on 16 vCPUs (Intel Xeon).", "rev-vdW-DF2 single point, with a search for lower electronic states, 9 runs (117 to 133 atoms): 291 to 1,730 s each on 16 vCPUs (AMD EPYC, Intel Xeon).", "optB88-vdW single point, with a search for lower electronic states, 9 runs (117 to 133 atoms): 321 to 943 s each on 16 vCPUs (AMD EPYC, Intel Xeon).", "rev-vdW-DF2 single point of a molecule in the DFT code, with a search for lower electronic states (5 atoms): 24 s on 8 vCPUs (AMD EPYC).", "optB88-vdW single point of a molecule in the DFT code, with a search for lower electronic states (5 atoms): 24 s on 8 vCPUs (AMD EPYC)."]}